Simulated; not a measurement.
{"formula": "CsBiNb2O7", "space_group": "Pmc2_1", "property": "surface energy and band edges", "of": {"face": "(2 1 0)", "termination": "half a plane of O, with NbO2 at 0.61 Å beneath it as cut"}, "method": {"name": "r²SCAN on a slab, with HSE06 for the band edges that are marked so", "program": "dft", "known_error": "In our tests on ten faces, ionisation energies were on average 0.4 eV off in HSE06 and 0.8 in r²SCAN, and up to 1.1 and 1.7 too low (MgO), and seven faces' affinities 0.3 and 0.4 eV off on average, and up to 0.9 and 1.2; the surface energy is untested."}, "notes": ["The band edges are the crystal's own, and leave out the face's states in the gap.", "The cut leaves half of one plane on each side, and a face that ends in a whole plane can have very different values.", "The slab is bare and stoichiometric. A learned potential (PET-OMat) chose its cut and starting positions, from which r²SCAN relaxed it, with its middle held. A reconstruction may have been missed."], "caution": "Some of these results are doubtful; see the notes after them.", "structure": {"cell": {"a": 11.539, "b": 5.417, "c": 5.495}, "sites": [["Cs", "2a", 0, 0.2426, 0], ["Bi", "2b", 0.5, 0.223, 0.0585], ["Nb", "4c", 0.2932, 0.2543, 0.4933], ["O", "2b", 0.5, 0.1773, 0.4547], ["O", "4c", 0.1409, 0.2752, 0.4968], ["O", "4c", 0.3169, 0.0547, 0.1737], ["O", "4c", 0.3409, 0.4664, 0.7626]], "relaxed_in": "r²SCAN", "starting_structure": "a calculated one from the Materials Project", "slab": {"atoms": 110, "thickness_A": 19.7, "surface_cell": {"a": 5.49, "b": 15.83, "gamma": 90.0}}}, "values": {"surface_energy_J_per_m2": 0.7, "ionisation_energy_eV": 7.38, "electron_affinity_eV": 4.33, "ionisation_energy_hse06_eV": 8.01, "electron_affinity_hse06_eV": 4.05, "gap_at_face_eV": 2.56, "filled_surface_states_above_valence_top_eV": 0.49, "tensile_surface_stress_averaged_over_directions_N_per_m": -0.1, "outer_atoms_move_out_from_slab_middle_A": {"O": 0.03}}, "ground_state": {"method": "r²SCAN", "program": "dft", "energy_above_hull_meV_per_atom": 0, "magnetic_order": "none"}, "notes_on_the_results": {"notes": ["Relaxing forms new Bi–O bonds of 2.14 Å in place of severed ones.", "It moves O atoms by up to 3.0 Å, so the values are of a face that has rearranged, and may no longer end as it was cut.", "The surface energy isn't converged with thickness: a thinner slab gives 0.76 J/m².", "The cut breaks 9.2 Cs–O (3.08 to 3.24 Å), 6.9 Nb–O (1.95 to 2.43 Å) and 4.6 Bi–O (2.24 to 2.39 Å) bonds per nm², for the two new faces together.", "The values leave out spin–orbit coupling, which takes the crystal's gap from 3.05 to 3.04 eV, and can move both band edges.", "Another cut of this face gives 0.68 J/m².", "The remaining notes are on the crystal's structure and ground state.", "Without spin–orbit coupling, a wide gap in r²SCAN of an oxide of Bi is typically within about 10% of the measured edge of absorption."]}, "run_times": {"this_property": ["The learned potential PET-OMat, first guess at the structure, which DFT may not use (22 atoms): 12 s on 4 vCPUs (AMD EPYC).", "The learned potential PET-OMat, screening and relaxations of candidate slabs, 2 runs (at most 128 atoms): 2.7 min (1 face) and 9.2 min (14 faces) on 16 vCPUs (AMD EPYC).", "r²SCAN relaxation in a fixed cell, 6 runs (cell with vacuum): from 12 s (22 atoms, 9 k-points, 5 steps) to 2.8 min (110 atoms, 6 k-points, 12 steps) on 16 vCPUs (AMD EPYC), summing to 7.0 min.", "r²SCAN single point, 4 runs (22 atoms): from 20 s (9 k-points, cell with vacuum) to 36 s (56 k-points) on 4 vCPUs (AMD EPYC), summing to 1.9 min.", "r²SCAN single point, 7 runs (cell with vacuum): from 15 s (66 atoms, 3 k-points) to 97 s (110 atoms, 8 k-points) on 16 vCPUs (AMD EPYC), summing to 4.9 min.", "r²SCAN single point with band energies, 3 runs (cell with vacuum): from 47 s (44 atoms, 16 k-points, bands at 28 k-points) to 3.1 min (110 atoms, 8 k-points, bands at 18 k-points) on 16 vCPUs (AMD EPYC), summing to 6.8 min.", "r²SCAN single point with band energies, 2 runs (22 atoms, bands at 1 k-point): 18 s (18 k-points) and 21 s (24 k-points) on 4 vCPUs (AMD EPYC).", "HSE06 single point with band energies (22 atoms, 18 k-points, bands at 3 k-points): 26 s on 16 vCPUs (AMD EPYC).", "HSE06 single point, 3 runs (cell with vacuum): from 23 s (22 atoms, 9 k-points) to 1.9 min (66 atoms, 3 k-points) on 16 vCPUs (AMD EPYC), summing to 3.6 min.", "Together these used 9.4 vCPU-hours.", "These runs were for 3 cuts of its faces together."]}}